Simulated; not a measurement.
{"formula": "GaAs", "crystal": "GaAs", "space_group": "F-43m", "property": "how much a point defect lowers the lattice thermal conductivity", "of": {"defect": "Nb on Ga's site", "site": "4a (0, 0, 0)", "charge": 0, "unpaired_electrons": 2, "guest's_distance_from_that_site_in_r²SCAN_Å": 0.01, "masses_amu": {"Nb": 92.9, "Ga": 69.7}, "1e20_per_cm3_as_percent_of_the_atoms": 0.23}, "series": ["Defects on Ga's site in GaAs, at a charge of 0, as scatterers of heat", "Nb on Ga's site in GaAs, at each charge, as a scatterer of heat", "Nb on Ga's site in different crystals, at a charge of 0, as a scatterer of heat"], "method": {"programs": "VASP 6.6.1 for the forces, phono3py 4.13 for three-phonon scattering and the Boltzmann equation, FourPhonon 1.3 for four-phonon scattering, and our own scripts for the sum over the three lowest branches, isotope scattering (by Tamura's formula), relaxations, force constants and T-matrix", "steps": ["The defect's spin and starting structure were taken from a separate search of ours in VASP, among several structures. By that search's energies in r²SCAN, set against HSE06's band edges, this is its stable charge for Fermi levels from 0.29 to 1.36 eV above the valence-band top, in a gap of 1.36 eV.", "It was relaxed in r²SCAN in supercells of 64 and 216 sites, and from r²SCAN's structure in HSE06 and in PBEsol in 64, each at that method's own lattice constants, with its spin held. Since one k-point can distort a defect in the small supercell, r²SCAN relaxed it there with 4 symmetric ones, and the force that one alone then leaves was taken out of the other two methods' relaxations. Its distances and stretching constants are given for the large supercell in r²SCAN, and for the small one in the other two. ", "In each of those, force constants were calculated for the guest and its first neighbours, and for any far-moved or spin-bearing atoms and their neighbours, by moves of ±0.02 Å, with symmetry used for equivalent atoms. In r²SCAN's small supercell that was done for the nearest 17 atoms, out to about the second neighbours, and every method takes the outer ones' part from there. HSE06 and PBEsol take the change from the small supercell to the large one from r²SCAN. Further out, to about 11 Å, the change in the force constants comes from the defect's strain and the pure crystal's third-order constants.", "Each phonon's rate of scattering is the T-matrix's, which holds to all orders for one defect in an endless crystal (after Mingo and others, 2010). It's averaged over the defect's orientations, multiplied by the concentration, and added to the phonon's other rates. A rate that is given for a frequency is a weighted mean over the phonons within about 12% of it, each scaled to it as the fourth power (or within about 20% and as the square, for the pure crystal's). So near a sharp resonance it can be far from the rate at that very frequency. Mass and bonds interfere, so their separate parts don't add up to the whole. A resonance here is a frequency at which one scattering channel's phase shift rises through an odd multiple of π/2, where that channel scatters as strongly as it can. It may be sharp or very broad, and is counted only if the shift goes on by at least 0.1π before it falls back. The shifts are found with the crystal's spectrum smoothed over about 0.2% of its highest frequency, so a resonance that needs a sharper feature of that spectrum, such as a flat band's edge, isn't counted. In 200 tests on coarser grids of frequencies and wavevectors, 96% gave the same result within 3%. In the others the lowest resonance moved by up to 60%, or was found on only one grid.", "The pure crystal was relaxed in each method, at 0 K and with no thermal expansion. HSE06's was relaxed in r²SCAN with the hybrid's change in the forces and stress added, as found in a supercell of 64 atoms.", "Its harmonic force constants come from moving each atom by ±0.02 Å, in r²SCAN in a supercell of 216 atoms. HSE06's and PBEsol's are those, plus the method's own difference from r²SCAN in 64 atoms. Each supercell has one k-point, away from Γ, and a cutoff of 420 eV. The host's Ga has its d shell in the PAW core. The dipoles' long-range part has VASP's Born charges in PBEsol, and the electronic permittivity in r²SCAN from our DFT code. It's multiplied by 1.01 in HSE06 and 0.88 in PBEsol, as fitted to their distant force constants.", "Its third- and fourth-order constants were fitted to the forces in small, randomly shaken supercells, in r²SCAN and in PBEsol. HSE06 has no fit of its own. It takes r²SCAN's, with the third order multiplied by 1.03, the ratio of the two methods' cubic forces in one shaken supercell.", "The conductivity is the lattice's alone, with three-phonon, four-phonon and natural isotope scattering, and is a mean over directions unless one is named. Relaxation times were summed over a mesh of 29,791 wavevectors, except in the three lowest branches, which our own script summed over 6,000 distinct ones that crowd towards Γ. There the three- and four-phonon rates are interpolated, with the three-phonon ones near Γ calculated on meshes two and four times as fine. For longer waves than were calculated, both are taken to fall as the square of the frequency. What the full solution of the Boltzmann equation adds to the relaxation times' result was taken from a mesh of 9,261 wavevectors, and the tunnelling between branches was added."], "known_error": "This method missed our pass mark against measurements at 300 K. For 11 impurities that give few free carriers, r²SCAN's added thermal resistivity is typically off by a factor of 1.6, either way, where the mark was 1.5. The worst three are off by 2.5 to 3, and the conductivity itself typically by 22%. Of 21 pairs of their samples that differ clearly, 15 are in the right order. A twelfth impurity gave no result. The change in the force constants is cut off beyond the nearest atoms, in every method alike. Against r²SCAN's own forces for a frozen sound wave, on ten dopants, that put the bonds' part of the scattering off by about 10% in the middle of the acoustic band, and by a typical factor of 1.5 (2.7 at worst) at the lowest frequencies tested, either way. Against published calculations of 12 defects, r²SCAN's added resistivity is within 40% for nine. For three shallow dopants it's about two to four times smaller than theirs, which we haven't explained."}, "results": {"r²SCAN": {"mean_conductivity_at_300_K_W_per_m_K": {"pure": 43.2, "1e17 per cm³": 43.1, "1e18 per cm³": 43.0, "1e19 per cm³": 41.3, "1e20 per cm³": 32.1, "1e21 per cm³": 16.3}, "defects_per_cm3_that_lower_it_by": {"a tenth": 2.6e+19, "half": 4.4e+20}, "with_1e20_defects_per_cm3": {"fall_at_300_K_percent": 26, "added_thermal_resistivity_at_300_K_m_K_per_kW": 8.0, "conductivity_at_300_K_with_part_of_the_scattering_W_per_m_K": {"the change of mass alone": 41.0, "the change of the bonds alone": 33.0}, "other_conductivities_W_per_m_K": {"at 200 K": {"pure": 70.5, "with_defects": 46.7}, "at 400 K": {"pure": 30.7, "with_defects": 24.5}, "at 600 K": {"pure": 19.0, "with_defects": 16.3}, "with boundaries that limit free paths to 20 nm, at 300 K": {"pure": 7.19, "with_defects": 6.27}, "with boundaries that limit free paths to 100 nm, at 300 K": {"pure": 16.6, "with_defects": 12.9}, "with boundaries that limit free paths to 1000 nm, at 300 K": {"pure": 31.2, "with_defects": 22.7}}, "below_which_half_of_the_heat_is_carried_by_relaxation_times_at_300_K": {"frequency_THz": {"pure": 1.8}, "free_path_nm": {"pure": 190}}, "mean_scattering_rates_of_phonons_at_300_K_per_ns": {"0.5 THz": {"by_the_defects": 0.028, "by_their_mass_alone": 0.0012, "by_their_bonds_alone": 0.027, "in_the_pure_crystal": 2.2}, "1 THz": {"by_the_defects": 0.55, "by_their_mass_alone": 0.026, "by_their_bonds_alone": 0.52, "in_the_pure_crystal": 4.8}, "1.5 THz": {"by_the_defects": 4.4, "by_their_mass_alone": 0.24, "by_their_bonds_alone": 4.1, "in_the_pure_crystal": 9.0}, "2 THz": {"by_the_defects": 39, "by_their_mass_alone": 2.3, "by_their_bonds_alone": 28, "in_the_pure_crystal": 30}, "3 THz": {"by_the_defects": 26, "by_their_mass_alone": 3.4, "by_their_bonds_alone": 22, "in_the_pure_crystal": 49}, "4 THz": {"by_the_defects": 2.8, "by_their_mass_alone": 0.63, "by_their_bonds_alone": 2.3, "in_the_pure_crystal": 85}}}, "lowest_resonance": "none up to 4.7 THz, below which over 90% of the pure crystal's heat is carried", "the_guest's_neighbours": [{"to": "4 As", "distance_Å": 2.54, "stretching_constant_eV_per_Å2": 8.4}], "Ga's_neighbours_in_the_pure_crystal": [{"to": "4 As", "distance_Å": 2.46, "stretching_constant_eV_per_Å2": 5.9}], "principal_stiffnesses_against_moving_that_atom_alone_eV_per_Å2": {"Nb": [13.9, 13.9, 13.9], "Ga in the pure crystal": [9.6, 9.6, 9.6]}}, "HSE06": {"mean_conductivity_at_300_K_W_per_m_K": {"pure": 46.9, "1e17 per cm³": 46.9, "1e18 per cm³": 46.6, "1e19 per cm³": 44.5, "1e20 per cm³": 33.7, "1e21 per cm³": 16.9}, "defects_per_cm3_that_lower_it_by": {"a tenth": 2.2e+19, "half": 3.9e+20}, "with_1e20_defects_per_cm3": {"fall_at_300_K_percent": 28, "added_thermal_resistivity_at_300_K_m_K_per_kW": 8.3, "conductivity_at_300_K_with_part_of_the_scattering_W_per_m_K": {"the change of mass alone": 44.4, "the change of the bonds alone": 34.8}, "other_conductivities_W_per_m_K": {"at 200 K": {"pure": 76.5, "with_defects": 48.7}, "at 400 K": {"pure": 33.4, "with_defects": 25.8}, "at 600 K": {"pure": 20.8, "with_defects": 17.4}, "with boundaries that limit free paths to 20 nm, at 300 K": {"pure": 7.42, "with_defects": 6.38}, "with boundaries that limit free paths to 100 nm, at 300 K": {"pure": 17.3, "with_defects": 13.2}, "with boundaries that limit free paths to 1000 nm, at 300 K": {"pure": 33.3, "with_defects": 23.3}}, "below_which_half_of_the_heat_is_carried_by_relaxation_times_at_300_K": {"frequency_THz": {"pure": 1.8}, "free_path_nm": {"pure": 220}}, "mean_scattering_rates_of_phonons_at_300_K_per_ns": {"0.5 THz": {"by_the_defects": 0.029, "by_their_mass_alone": 0.0012, "by_their_bonds_alone": 0.028, "in_the_pure_crystal": 1.9}, "1 THz": {"by_the_defects": 0.57, "by_their_mass_alone": 0.024, "by_their_bonds_alone": 0.55, "in_the_pure_crystal": 4.4}, "1.5 THz": {"by_the_defects": 4.7, "by_their_mass_alone": 0.22, "by_their_bonds_alone": 4.2, "in_the_pure_crystal": 7.9}, "2 THz": {"by_the_defects": 52, "by_their_mass_alone": 2.1, "by_their_bonds_alone": 35, "in_the_pure_crystal": 27}, "3 THz": {"by_the_defects": 28, "by_their_mass_alone": 3.5, "by_their_bonds_alone": 24, "in_the_pure_crystal": 50}, "4 THz": {"by_the_defects": 2.5, "by_their_mass_alone": 0.59, "by_their_bonds_alone": 2.1, "in_the_pure_crystal": 70}}}, "lowest_resonance": "none up to 4.8 THz, below which over 90% of the pure crystal's heat is carried", "the_guest's_neighbours": [{"to": "4 As", "distance_Å": 2.53, "stretching_constant_eV_per_Å2": 8.6}], "Ga's_neighbours_in_the_pure_crystal": [{"to": "4 As", "distance_Å": 2.45, "stretching_constant_eV_per_Å2": 6.1}], "principal_stiffnesses_against_moving_that_atom_alone_eV_per_Å2": {"Nb": [13.8, 13.8, 13.8], "Ga in the pure crystal": [10.0, 10.0, 10.0]}}, "PBEsol": {"mean_conductivity_at_300_K_W_per_m_K": {"pure": 36.9, "1e17 per cm³": 36.9, "1e18 per cm³": 36.7, "1e19 per cm³": 34.9, "1e20 per cm³": 26.5, "1e21 per cm³": 13.7}, "defects_per_cm3_that_lower_it_by": {"a tenth": 2e+19, "half": 4.1e+20}, "with_1e20_defects_per_cm3": {"fall_at_300_K_percent": 28, "added_thermal_resistivity_at_300_K_m_K_per_kW": 11, "conductivity_at_300_K_with_part_of_the_scattering_W_per_m_K": {"the change of mass alone": 35.3, "the change of the bonds alone": 27.1}, "other_conductivities_W_per_m_K": {"at 200 K": {"pure": 61.0, "with_defects": 38.7}, "at 400 K": {"pure": 26.2, "with_defects": 20.2}, "at 600 K": {"pure": 16.1, "with_defects": 13.5}, "with boundaries that limit free paths to 20 nm, at 300 K": {"pure": 6.14, "with_defects": 5.24}, "with boundaries that limit free paths to 100 nm, at 300 K": {"pure": 13.6, "with_defects": 10.3}, "with boundaries that limit free paths to 1000 nm, at 300 K": {"pure": 25.8, "with_defects": 17.9}}, "below_which_half_of_the_heat_is_carried_by_relaxation_times_at_300_K": {"frequency_THz": {"pure": 1.6}, "free_path_nm": {"pure": 250}}, "mean_scattering_rates_of_phonons_at_300_K_per_ns": {"0.5 THz": {"by_the_defects": 0.046, "by_their_mass_alone": 0.0016, "by_their_bonds_alone": 0.045, "in_the_pure_crystal": 1.9}, "1 THz": {"by_the_defects": 1.0, "by_their_mass_alone": 0.035, "by_their_bonds_alone": 0.99, "in_the_pure_crystal": 5.0}, "1.5 THz": {"by_the_defects": 11, "by_their_mass_alone": 0.42, "by_their_bonds_alone": 10, "in_the_pure_crystal": 11}, "2 THz": {"by_the_defects": 63, "by_their_mass_alone": 3.6, "by_their_bonds_alone": 52, "in_the_pure_crystal": 44}, "3 THz": {"by_the_defects": 37, "by_their_mass_alone": 3.4, "by_their_bonds_alone": 34, "in_the_pure_crystal": 70}, "4 THz": {"by_the_defects": 4.7, "by_their_mass_alone": 0.79, "by_their_bonds_alone": 3.6, "in_the_pure_crystal": 130}}}, "lowest_resonance": "none up to 4.3 THz, below which over 90% of the pure crystal's heat is carried", "the_guest's_neighbours": [{"to": "4 As", "distance_Å": 2.51, "stretching_constant_eV_per_Å2": 8.7}], "Ga's_neighbours_in_the_pure_crystal": [{"to": "4 As", "distance_Å": 2.46, "stretching_constant_eV_per_Å2": 5.9}], "principal_stiffnesses_against_moving_that_atom_alone_eV_per_Å2": {"Nb": [14.0, 14.0, 14.0], "Ga in the pure crystal": [9.3, 9.3, 9.3]}}}, "agreement": "At 300 K, 1e20 of these defects per cm³ lower the mean conductivity by 26% in r²SCAN, 28% in HSE06 and 28% in PBEsol. So the methods roughly agree on the added resistivity, whose largest value is 1.34 times the smallest. Beside that of the Ga that it replaces, the guest's mean stiffness is 45% higher in r²SCAN, 38% higher in HSE06 and 49% higher in PBEsol. In every method the change of the bonds alone scatters more than that of mass. None of them has a resonance in the range that was searched.", "structure": {"host": {"cell_in_Å": {"r²SCAN": {"a": 5.672}, "HSE06": {"a": 5.667}, "PBEsol": {"a": 5.683}}, "sites_in_r²SCAN": [["Ga", "4a", 0.0, 0.0, 0.0], ["As", "4c", 0.25, 0.25, 0.25]], "starting_structure": "a measured one from the Crystallography Open Database"}, "the_guest's_place_in_r²SCAN_as_fractions_of_the_cell": [0.001, 0.001, 0.999], "nearby_atoms_in_r²SCAN_in_Å_from_the_guest_with_x_along_a_and_y_in_the_plane_of_a_and_b": [["Nb", 0.0, 0.0, 0.0], ["As", 1.46, 1.46, 1.47], ["As", -1.47, 1.46, -1.46], ["As", 1.46, -1.47, -1.46], ["As", -1.46, -1.47, 1.47], ["Ga", 2.86, 2.86, 0.01], ["Ga", -2.86, -0.01, -2.85], ["Ga", -0.01, 2.86, -2.86], ["Ga", 2.85, -0.01, 2.86], ["Ga", 2.85, -2.86, 0.0], ["Ga", 0.0, -2.86, -2.85], ["Ga", 2.86, -0.01, -2.86], ["Ga", -2.86, 2.85, 0.0], ["Ga", 0.0, 2.85, 2.86], ["Ga", -2.86, -2.86, 0.01], ["Ga", -0.01, -2.86, 2.86], ["Ga", -2.86, -0.01, 2.86]]}, "notes": {"on all the methods": ["These values are for this defect alone, spread at random, with no clusters or precipitates. The higher concentrations may be far more than the crystal can dissolve.", "Scattering by the defect's spin, or by its hopping between equivalent distortions, is left out.", "Spin–orbit coupling is left out.", "In r²SCAN, the added resistivity at 1e20 per cm³ changes by 0.91% without the finest mesh of wavevectors, by relaxation times, and by 0.64% if the second neighbours' own force constants come from the strain alone.", "In the small supercell, one k-point leaves a force of up to 0.13 eV/Å in r²SCAN on the structure that was relaxed with several. So the defect feels its periodic images strongly there, and the other methods' differences from r²SCAN are less sure.", "The pure crystal's own force constants and scattering rates were calculated once beforehand, in 113 core-hours, which the runs below leave out."]}, "run_times": ["r²SCAN relaxation in VASP, 2 runs (64 to 216 atoms): 1,006 to 2,282 s each on 32 vCPUs (AMD EPYC, Intel Xeon).", "r²SCAN relaxation in VASP (64 atoms): 114 s on 16 vCPUs (AMD EPYC).", "r²SCAN force constants in VASP (64 atoms): 1,069 s on 16 vCPUs (AMD EPYC).", "the change in the force constants, and the supercell's stability, 4 runs: 1 to 2 s each on 4 vCPUs (AMD EPYC, Intel Xeon).", "r²SCAN force constants in VASP, 2 runs (216 atoms): 2,407 to 2,550 s each on 32 vCPUs (AMD EPYC).", "the change in the force constants, matched between the supercells, 3 runs: 1 to 2 s each on 4 vCPUs (Intel Xeon).", "the T-matrix, and the Boltzmann equation in phono3py, 3 runs: 241 to 296 s each on 16 vCPUs (AMD EPYC, Intel Xeon).", "the scattering's phase shifts, for any resonances, 3 runs: 76 to 119 s each on 16 vCPUs (AMD EPYC, Intel Xeon).", "HSE06 relaxation in VASP (64 atoms): 613 s on 16 vCPUs (AMD EPYC).", "HSE06 single point, with the orbitals' phases, in VASP (64 atoms): 387 s on 16 vCPUs (Intel Xeon).", "HSE06 force constants in VASP, 2 runs (64 atoms): 1,969 to 2,210 s each on 16 vCPUs (Intel Xeon).", "PBEsol relaxation in VASP (64 atoms): 173 s on 16 vCPUs (AMD EPYC).", "PBEsol force constants in VASP (64 atoms): 346 s on 16 vCPUs (AMD EPYC)."]}